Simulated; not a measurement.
{"formula": "Fe3(BO3)F3", "space_group": "P6_3/m", "property": "electric field gradients and quadrupole couplings", "method": {"name": "r²SCAN+U (U = 2.5 eV on Fe)", "program": "dft", "known_error": "In our tests on 74 crystals, none a known magnet or with a U, 83 quadrupole couplings lay typically 10% from the measured ones, but small ones can be far off, and in four salts with nearly degenerate d orbitals Fe's Mössbauer splittings were mostly 1.6 to 3 times too large."}, "notes": ["The gradients are for atoms at rest. Vzz is the tensor's principal value of largest size. A coupling is the size of eQVzz/h, for the isotope's tabulated quadrupole moment Q (Stone, IAEA, INDC(NDS)-0833, 2021).", "The gradients are those of the magnetic state, whose order, uneven filling of the orbitals or slight distortion can give a site a gradient or an asymmetry that the structure's symmetry forbids. Where it makes a site's atoms differ, the largest is given. An NQR line leaves out the hyperfine field of that order, which would split it.", "The remaining notes are on the crystal's structure and ground state.", "In our tests on oxides, the gap in r²SCAN with a U missed measured ones by 0.5 eV on average, and was about as often too wide as too narrow.", "r²SCAN+U can choose the wrong magnetic order, or give one to a crystal that really has none."], "caution": "Some of these results are doubtful; see the notes after them.", "values": {"sites": {"Fe": {"Vzz_1e21_V_per_m2": 15.6, "asymmetry": 0.36}, "B": {"Vzz_1e21_V_per_m2": 2.75, "asymmetry": 0.0, "Vzz_axis": "along c", "isotope": "11B", "quadrupole_coupling_size_MHz": 2.7, "highest_NQR_line_MHz": 1.35}, "O": {"Vzz_1e21_V_per_m2": -5.77, "asymmetry": 0.92, "isotope": "17O", "quadrupole_coupling_size_MHz": 3.57, "highest_NQR_line_MHz": 0.957}, "F": {"Vzz_1e21_V_per_m2": -5.34, "asymmetry": 0.33}}}, "structure": {"cell": {"a": 8.887, "c": 3.342}, "sites": [["Fe", "6h", 0.3691, 0.0306, 0.25], ["B", "2c", "1/3", "2/3", 0.25], ["O", "6h", 0.1553, 0.6007, 0.25], ["F", "6h", 0.2947, 0.2064, 0.25]], "relaxed_in": "r²SCAN+U (U = 2.5 eV on Fe)", "starting_structure": "a calculated one from the Open Quantum Materials Database"}, "ground_state": {"method": "r²SCAN+U", "program": "dft", "energy_above_hull_meV_per_atom": 0, "magnetic_order": "antiferromagnetic"}, "notes_on_the_results": {"notes": ["By Löwdin's projections, B's p orbital along the axis of Vzz holds 0.54 electrons, and the two across it 0.64 each on average. These counts move charge from anions to cations, so they compare only between sites with like neighbours, and to about 0.03 electron. In our tests an imbalance of under 0.2 electron followed the gradient poorly.", "Where the asymmetry is near 1, Vzz's sign and axis say little.", "The remaining notes are on the crystal's structure and ground state.", "The lowest calculated mixture of competing phases rests on the fitted energy of Fe, with which that metal's compounds are usually off by 0.1 eV for each of its atoms, and seldom by over 0.3. Alloys and other metal-rich compounds of Fe are left out in r²SCAN+U, and one of them might lower the mixture.", "The electrons with a U may settle in several states, and this is the lowest that a search found in this cell."]}, "run_times": {"this_property": ["r²SCAN+U single point with electric field gradients (20 atoms, 275 k-points, spin-polarised): 94 s on 16 vCPUs (AMD EPYC).", "r²SCAN+U single point (20 atoms, 275 k-points, spin-polarised): 49 s on 16 vCPUs (AMD EPYC).", "Together these used 38 vCPU-minutes."]}}